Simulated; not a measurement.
{"formula": "K2MnZr3S8", "space_group": "R3m", "property": "relaxed structure and formation energy", "method": {"name": "r²SCAN+rVV10", "program": "dft"}, "notes": ["A learned potential took the relaxation's first steps, and DFT finished it. No distortion of lower symmetry was looked for, except any that an order of spins or orbitals brings, so the crystal may be unstable against one.", "The hull is built from a list of measured and predicted phases of these elements, in the same method. Most of those were relaxed by a learned potential and then loosely by DFT, which in a few left the potential's cell as it was.", "In our tests the cohesive energies of 22 transition metals missed by 0.4 eV per atom on average, and a compound carries its elements' errors in proportion.", "A label such as K1 counts that element's sites, in the structure's order.", "Our list of phases has no other structure of this formula, so none was compared.", "Its gap is called direct or indirect in the zone of the magnetic cell, which is twice as large as the crystal's primitive cell and folds its bands.", "Without a U, the gap in r²SCAN+rVV10 of a compound with moments on an open d shell can be several times too narrow.", "r²SCAN+rVV10 can choose the wrong magnetic order, or give one to a crystal that really has none."], "structure": {"cell": {"a": 7.421, "c": 23.471}, "sites": [["K", "3a", 0, 0, 0], ["K", "3a", 0, 0, 0.3486], ["Mn", "3a", 0, 0, 0.5045], ["Zr", "9b", 0.1642, 0.8358, 0.8321], ["S", "3a", 0, 0, 0.2243], ["S", "3a", 0, 0, 0.769], ["S", "9b", 0.165, 0.835, 0.1055], ["S", "9b", 0.1698, 0.8302, 0.5608]], "relaxed_in": "r²SCAN+rVV10", "before_relaxation": {"source": "a calculated one from the Alexandria database", "space_group": "R3m", "cell": {"a": 7.46, "c": 23.859}, "sites": [["K", "3a", 0, 0, 0], ["K", "3a", 0, 0, 0.3493], ["Mn", "3a", 0, 0, 0.5047], ["Zr", "9b", 0.1643, 0.8357, 0.8324], ["S", "3a", 0, 0, 0.2248], ["S", "3a", 0, 0, 0.7702], ["S", "9b", 0.1653, 0.8347, 0.1064], ["S", "9b", 0.169, 0.831, 0.5602]]}}, "values": {"formation_energy_eV_per_atom": -1.677, "energy_above_hull_meV_per_atom": 21, "cohesive_energy_eV_per_atom": 5.1, "band_gap_eV": 0.8, "gap_is_direct": false, "least_direct_gap_eV": 0.84, "density_g_per_cm3": 2.95, "volume_Å3_per_atom": 26.65, "magnetic_order": "antiferromagnetic", "kind_of_order_is_decided_in_this_method": true, "net_moment_μB_per_formula_unit": 0.0, "dimensions_of_bonding": 3, "is_polar": true, "nearest_neighbours_Å": {"Mn–S": 2.55, "Zr–S": 2.56, "K–S": 2.92}, "neighbours": {"K1": "6 S (3 at 3.25 and 3 at 3.26 Å)", "K2": "4 S (1 at 2.92 and 3 at 3.03 Å) [KS₄, with angles of 76 and 134°]", "Mn": "6 S (3 at 2.55 and 3 at 2.66 Å) [MnS₆ octahedron, angles 87 to 96°]", "Zr": "6 S (2 at 2.56, 2 at 2.57 and 2 at 2.58 Å) [ZrS₆ octahedron, angles 86 to 93°]", "S1": "3 Zr at 2.58 Å and 1 K at 2.92 Å", "S2": "3 Zr at 2.58 Å", "S3": "2 Zr at 2.57 Å, 1 Mn at 2.66 Å and 2 K at 3.03 and 3.26 Å", "S4": "1 Mn at 2.55 Å, 2 Zr at 2.56 Å and 1 K at 3.25 Å"}, "shortest_distances_of_other_pairs_Å": {"Zr–Zr": 3.66, "K–Mn": 3.66, "Mn–Zr": 3.71}, "lowest_mixture_of_other_formulas": [{"formula": "K2MnZr2S6", "space_group": "C2/m", "share_of_atoms": 0.786, "formation_energy_eV_per_atom": -1.671, "structure_is_from": "Alexandria"}, {"formula": "ZrS2", "space_group": "P-3m1", "share_of_atoms": 0.214, "formation_energy_eV_per_atom": -1.796, "structure_is_from": "the Materials Project"}], "energy_above_that_mixture_meV_per_atom": 21}, "notes_on_the_results": {"notes": ["Through its 6 S, Mn shares edges with 6 Zr. Through its 6 S, Zr shares edges with 2 Mn and 4 Zr. That count leaves out K.", "The formation energy is relative to bcc K, antiferromagnetic δ-Mn (lower in r²SCAN+rVV10 than its usual form), ω-Zr (lower in r²SCAN+rVV10 than its usual form) and orthorhombic S₈."], "on_the_method": {"known_error": "On compounds with a large volume per atom in our tests, it missed measured formation enthalpies by 0.06 eV per atom and volumes by 1.7% on average. Its competing phases and elements may have used any of our builds. Put on one zero, their energies agreed within 0.13 meV per atom in nine of ten, but about one magnetic run in fifty ended in another state."}}, "run_times": {"relaxation_and_ground_state": ["The learned potential PET-OMat, first guess at the structure, which DFT may not use (14 atoms): 9 s on 4 vCPUs (AMD EPYC).", "r²SCAN+rVV10 single point, 2 runs (14 atoms, spin-polarised): 9 s (25 k-points) and 10 s (4×4×4 k-mesh, light settings) on 4 vCPUs (AMD EPYC).", "r²SCAN+rVV10 single point, 6 runs (spin-polarised): from 12 s (14 atoms, 100 k-points) to 49 s (28 atoms, 64 k-points) on 16 vCPUs (Intel Xeon), summing to 2.7 min.", "r²SCAN+rVV10 relaxation (14 atoms, 4×4×4 k-mesh, spin-polarised, 5 steps): 19 s on 16 vCPUs (Intel Xeon).", "r²SCAN+rVV10 single point with band energies, 2 runs (28 atoms, 64 k-points, spin-polarised): 54 s (bands at 28 k-points) and 70 s (bands at 74 k-points) on 16 vCPUs (AMD EPYC).", "Together these used 84 vCPU-minutes."]}}